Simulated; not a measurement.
{"formula": "Zr2TiNi3PdAs4", "space_group": "Pm", "property": "orbital make-up of the electronic states", "method": {"name": "r²SCAN, with Löwdin's projections of the states", "program": "our DFT code", "known_error": "In our tests on 61 crystals, our DFT code and VASP agreed within 0.05 eV on a centre and 1 point on a share nine times in ten, but another choice of orbitals often changes a share by 10 to 60% of itself, and typically moves a centre by 0.1 eV, or by 0.3 for an early metal's d and 0.7 for a metal's p."}, "notes": ["Our DFT code projects the states on free atoms' orbitals, made orthogonal by Löwdin's method, and our own script averages over energy, so counts and shares are approximate.", "A shell's centre is the mean energy of the middle 80% of its filled states, over all its element's atoms, and its marks are the means around their 10% and 90% points. Its count includes its share of the bonds, so a formally empty shell has one too.", "Energies are from the Fermi level, and states are counted down to −12 eV, or −17 for Zr 4d, Ti 3d, As 4s and As 4p. A shell may have gaps between its marks, so its centre is a mean and needn't be a level. Weight in a distant band can pull a mark far out, and the centre too.", "Densities of states are of both spins, and are converged to about 5%, except beside narrow peaks and in dips. Those at the Fermi level are averaged over about 0.1 eV, so beside a steep edge they take in its tail.", "The rest of the states lies in shells that aren't named, such as most elements' outer s, or in no orbital, as between the atoms. Most metals' empty p shells aren't projected on, so their neighbours' counts and shares take in part of that weight."], "structure": {"cell": {"a": 6.541, "b": 3.774, "c": 7.249, "beta": 90.39}, "sites": [["Zr", "1a", 0, 0, 0], ["Zr", "1a", 0.4913, 0, 0.1374], ["Ti", "1b", 0.5491, 0.5, 0.515], ["Ni", "1a", 0.4008, 0, 0.7614], ["Ni", "1b", 0.1864, 0.5, 0.264], ["Ni", "1b", 0.6459, 0.5, 0.8792], ["Pd", "1a", 0.8924, 0, 0.3944], ["As", "1a", 0.2746, 0, 0.4574], ["As", "1a", 0.7636, 0, 0.7091], ["As", "1b", 0.2789, 0.5, 0.924], ["As", "1b", 0.7834, 0.5, 0.1934]], "relaxed_in": "r²SCAN", "starting_structure": "a calculated one from the Open Quantum Materials Database"}, "values": {"filled_shells": {"Zr 4d": {"electrons_per_atom": 3.2, "centre_eV": -3.03, "lower_mark_eV": null, "upper_mark_eV": -0.7}, "Ti 3d": {"electrons_per_atom": 2.9, "centre_eV": -2.29, "lower_mark_eV": -5.9, "upper_mark_eV": -0.6}, "Ni 3d": {"electrons_per_atom": 8.9, "centre_eV": -2.24, "lower_mark_eV": -4.0, "upper_mark_eV": -1.0}, "Pd 4d": {"electrons_per_atom": 9.2, "centre_eV": -3.73, "lower_mark_eV": -5.6, "upper_mark_eV": -1.7}, "As 4s": {"electrons_per_atom": 1.6, "centre_eV": -12.2, "lower_mark_eV": -12.9, "upper_mark_eV": -8.5}, "As 4p": {"electrons_per_atom": 3.8, "centre_eV": -4.35, "lower_mark_eV": -6.4, "upper_mark_eV": -1.4}}, "states_at_the_fermi_level_per_eV_per_atom": 0.17, "mean_states_per_eV_per_atom_in_ranges_from_the_fermi_level": {"−1.5 to 0 eV": 0.66, "−0.3 to 0 eV": 0.18, "0 to 0.3 eV": 0.52, "0 to 1.5 eV": 0.63}, "shares_at_the_fermi_level_percent": {"Ni 3d": 27, "Zr 4d": 25, "Ti 3d": 24, "As 4p": 13, "Pd 4d": 4, "As 4s": 1, "the rest": 5}, "states_at_the_fermi_level_per_eV_per_atom_of_its_element": {"Zr 4d": 0.24, "Ti 3d": 0.46, "Ni 3d": 0.18, "Pd 4d": 0.077, "As 4s": 0.004, "As 4p": 0.064}}, "ground_state": {"method": "r²SCAN", "program": "our DFT code", "energy_above_hull_meV_per_atom": 53, "magnetic_order": "none"}, "notes_on_the_results": {"notes": ["Part of Zr 4d lies far down, among the s bands, which pull its lower mark down to −8.0 eV, so that isn't given as a value.", "Within 1.5 eV of the Fermi level the density of states, per eV and atom and averaged over about 0.1 eV, is highest (1.06) at −0.65 eV. Within 1.5 eV of the Fermi level it is lowest (0.16) at −0.05 eV."]}, "run_times": {"this_property": ["Our DFT code, r²SCAN single point with density of states (11 atoms, 300 k-points, 1,530-point k-mesh for the density of states): 1.9 min on 16 vCPUs (Intel Xeon)."]}}